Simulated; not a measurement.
{"material": "amorphous Si₆₇La₂₆Al₇ oxide", "family": "silicate glasses and oxynitrides", "design": {"base": "Si", "second": "Al", "second_percent": 7, "third": "La", "third_percent": 26, "fourth": null, "fourth_percent": 0, "nitrogen": 0}, "nominal_atomic_percent": {"Al": 2.47, "La": 9.17, "O": 64.73, "Si": 23.63}, "method": "One cell of this glass, which learned potentials quenched from the melt and DFT then relaxed. One cell's values scatter about the glass's. Springs kept the hot anions from pairing. So fast a quench leaves more disorder than a real glass has, and the composition may really crystallise or unmix. VASP then calculated the cells in r²SCAN+rVV10 at one k-point, without spin. A cell counts as relaxed if no force is over 0.15 eV/Å. A learned potential proposes how the ions follow a strain or a field, and directions in which it slides are pinned. That can leave one cell's modulus a fifth too high. The moduli are Voigt's averages, an upper bound. Neighbours are counted within 1.32 times the cation's usual distance to its three nearest anions, and their means are over the cations. The mean bond length averages each kind of bond's median. The formation energy is from the elements' crystals and molecules, whose runs had their own cutoff and k-meshes, with no correction. The electrons' responses are plain r²SCAN's. The spectrum is of independent electrons on a finer mesh, with the empty bands raised by HSE06's shift. Tauc's line is fitted where α is 30,000 to 200,000 per cm, and no gap is given where it ends well below the cells' lowest transitions. The index is at 633 nm, from ε∞ in a finite field, with that spectrum's dispersion.", "check_against_measurements": {"summary": "Against measurements on dense films and bulk glasses of oxides and oxynitrides, this method's mean error, and its root-mean-square error in a change, were: density 1% low and 5% (45 cases); Young's modulus 18% low and 21% (29 cases); index 1% high and 3% (34 cases); dielectric constant κ 3% low and 37% (76 cases); Tauc gap 13% low and 23% (31 cases, and 1 with no value). Over amorphous materials of all sorts, they were 1% high and 2% for 50 bond lengths, and 1% high and 13% for 53 coordination numbers. No formation energy or thermal conductivity was compared.", "properties": {"density": {"bar": "met", "least_change_taken_as_resolved": "12%"}, "Young's modulus": {"bar": "missed, with an error in a change of 21% (23% among films), against a bar of 11% and 64% for predicting no change", "least_change_taken_as_resolved": "26%"}, "refractive index": {"bar": "missed, with an error in a change of 4.1% among films, against a bar of 3.5% and 19% for predicting no change", "least_change_taken_as_resolved": "7%"}, "dielectric constant κ": {"bar": "missed, with an error in a change of 37% (45% among films), against a bar of 15% and 90% for predicting no change", "least_change_taken_as_resolved": "57%"}, "Tauc gap": {"bar": "missed, with an error in a change of 23%, against a bar of 9% and 39% for predicting no change", "least_change_taken_as_resolved": "26%"}, "mean bond length": {"bar": "missed, with an error in a change of 2.7% among films, against a bar of 2% and 22% for predicting no change", "least_change_taken_as_resolved": "4%"}, "mean coordination number": {"bar": "missed, with an error in a change of 13% (15% among films), against a bar of 10% and 69% for predicting no change", "least_change_taken_as_resolved": "17%"}}}, "atoms_in_the_cell": {"Al": 3, "La": 9, "O": 66, "Si": 24}, "density_g_per_cm3": 3.609, "youngs_modulus_gpa": 80.567, "mean_coordination": 4.778, "mean_bond_length_angstrom": 1.971, "formation_energy_ev_per_atom": -3.21, "static_dielectric_constant": 8.326, "refractive_index": 1.67, "tauc_gap_ev": 6.519, "bulk_modulus_gpa": 56.046, "shear_modulus_gpa": 31.961, "electronic_dielectric_constant": 2.748, "hse06_gap_between_levels_at_gamma_ev": 6.022, "failures": [], "structure_from_the_learned_potential": {"cubic_cell_side_angstrom": 11.243, "positions_angstrom": {"Al": [[7.23, 0.623, 8.749], [0.592, 6.981, 0.159], [9.686, 2.37, 9.442]], "La": [[2.721, 10.631, 3.937], [8.849, 1.881, 6.029], [10.702, 5.381, 5.217], [10.793, 10.296, 9.317], [10.613, 0.57, 2.71], [9.499, 9.26, 5.185], [1.654, 1.6, 10.91], [6.701, 0.261, 3.577], [2.759, 6.129, 8.396]], "O": [[4.989, 7.426, 4.26], [6.513, 0.253, 7.159], [8.181, 10.753, 9.781], [1.529, 1.409, 6.183], [8.782, 4.282, 5.991], [6.605, 5.948, 6.352], [3.027, 8.869, 5.264], [3.106, 3.903, 1.304], [8.087, 9.182, 0.66], [0.742, 8.757, 11.056], [11.062, 1.303, 9.619], [2.125, 6.345, 0.784], [10.369, 3.898, 8.96], [9.563, 4.173, 2.998], [9.778, 4.645, 0.474], [1.799, 1.602, 3.605], [1.264, 8.77, 2.447], [6.562, 7.573, 2.142], [0.496, 5.594, 7.423], [11.099, 2.494, 1.366], [8.472, 1.776, 8.311], [10.835, 2.518, 4.804], [5.893, 1.006, 9.798], [0.699, 4.754, 2.26], [3.278, 3.086, 10.146], [7.425, 4.565, 10.144], [2.191, 10.862, 9.679], [4.421, 1.899, 6.902], [7.038, 6.872, 10.966], [7.453, 4.058, 1.48], [6.405, 3.405, 6.236], [10.037, 9.425, 2.887], [7.204, 4.917, 4.03], [8.678, 2.453, 10.887], [4.953, 5.061, 11.008], [7.057, 9.189, 4.218], [9.754, 11.141, 0.603], [5.287, 2.553, 0.631], [4.825, 0.071, 5.099], [8.757, 0.138, 4.41], [4.809, 7.674, 6.9], [10.365, 0.208, 6.898], [7.391, 7.886, 7.879], [0.526, 6.071, 9.909], [2.716, 8.415, 8.594], [7.669, 2.393, 3.59], [2.92, 5.517, 3.276], [9.45, 6.362, 8.706], [4.101, 4.458, 7.522], [9.204, 7.036, 6.135], [10.947, 7.388, 4.132], [10.681, 7.142, 1.458], [5.01, 9.602, 2.633], [5.635, 6.242, 8.866], [7.05, 0.396, 0.892], [1.352, 10.283, 7.379], [4.515, 0.135, 0.761], [1.373, 11.057, 1.321], [1.693, 3.967, 5.085], [5.605, 8.995, 0.104], [0.512, 10.61, 4.86], [4.262, 3.876, 4.991], [3.14, 9.151, 0.821], [3.983, 10.645, 7.613], [3.042, 6.228, 5.694], [9.785, 8.892, 7.793]], "Si": [[7.925, 3.864, 3.015], [3.946, 7.62, 5.498], [1.573, 9.492, 0.993], [10.978, 8.123, 2.696], [2.232, 5.166, 1.851], [4.934, 0.366, 6.713], [6.881, 8.138, 0.657], [8.293, 10.735, 0.16], [8.331, 3.932, 0.103], [4.762, 3.423, 6.517], [0.613, 0.05, 6.342], [6.257, 5.663, 10.252], [4.565, 9.776, 1.022], [5.723, 1.082, 0.116], [4.18, 3.651, 0.082], [8.989, 7.508, 7.664], [7.266, 4.68, 5.651], [5.964, 8.372, 3.407], [10.619, 3.981, 1.72], [2.677, 10.015, 8.374], [3.029, 4.871, 4.744], [10.794, 5.422, 8.754], [6.138, 6.961, 7.491], [1.196, 2.374, 4.874]]}}, "structure_relaxed_by_dft": {"cubic_cell_side_angstrom": 11.209, "positions_angstrom": {"Al": [[7.206, 0.594, 8.701], [0.577, 6.954, 0.153], [9.645, 2.349, 9.421]], "La": [[2.711, 10.583, 3.89], [8.829, 1.881, 6.011], [10.685, 5.377, 5.179], [10.757, 10.254, 9.299], [10.586, 0.589, 2.704], [9.471, 9.238, 5.173], [1.663, 1.611, 10.844], [6.662, 0.272, 3.581], [2.739, 6.082, 8.394]], "O": [[4.959, 7.41, 4.25], [6.504, 0.229, 7.106], [8.155, 10.704, 9.744], [1.509, 1.423, 6.204], [8.774, 4.283, 5.98], [6.576, 5.943, 6.354], [2.976, 8.85, 5.262], [3.086, 3.88, 1.308], [8.093, 9.146, 0.661], [0.726, 8.729, 11.009], [11.027, 1.294, 9.572], [2.114, 6.327, 0.778], [10.326, 3.87, 8.937], [9.523, 4.159, 2.987], [9.74, 4.646, 0.463], [1.827, 1.592, 3.614], [1.254, 8.744, 2.421], [6.56, 7.535, 2.144], [0.478, 5.57, 7.393], [11.08, 2.505, 1.347], [8.434, 1.765, 8.285], [10.804, 2.5, 4.77], [5.875, 0.987, 9.749], [0.69, 4.761, 2.276], [3.263, 3.124, 10.1], [7.384, 4.52, 10.08], [2.194, 10.808, 9.675], [4.413, 1.882, 6.898], [7.066, 6.831, 10.932], [7.413, 4.077, 1.469], [6.406, 3.395, 6.237], [9.992, 9.413, 2.871], [7.181, 4.933, 4.032], [8.644, 2.435, 10.872], [4.94, 5.073, 11.004], [7.037, 9.168, 4.223], [9.745, 11.118, 0.588], [5.272, 2.549, 0.612], [4.778, 0.065, 5.074], [8.735, 0.155, 4.38], [4.792, 7.692, 6.88], [10.321, 0.189, 6.877], [7.367, 7.891, 7.864], [0.514, 6.022, 9.886], [2.709, 8.364, 8.579], [7.613, 2.401, 3.578], [2.928, 5.505, 3.274], [9.398, 6.329, 8.683], [4.103, 4.445, 7.509], [9.166, 7.014, 6.106], [10.919, 7.383, 4.115], [10.621, 7.122, 1.441], [5.007, 9.569, 2.612], [5.602, 6.247, 8.853], [7.035, 0.387, 0.888], [1.352, 10.247, 7.37], [4.507, 0.129, 0.746], [1.385, 11.033, 1.315], [1.699, 3.954, 5.083], [5.613, 8.95, 0.089], [0.518, 10.586, 4.842], [4.267, 3.85, 4.979], [3.137, 9.108, 0.801], [3.986, 10.592, 7.608], [3.038, 6.207, 5.692], [9.78, 8.85, 7.773]], "Si": [[7.88, 3.874, 3.006], [3.917, 7.615, 5.492], [1.573, 9.467, 0.968], [10.93, 8.109, 2.674], [2.226, 5.154, 1.855], [4.915, 0.347, 6.69], [6.89, 8.095, 0.657], [8.282, 10.697, 0.158], [8.293, 3.925, 0.094], [4.763, 3.402, 6.512], [0.614, 0.045, 6.335], [6.242, 5.646, 10.22], [4.565, 9.733, 0.999], [5.712, 1.078, 0.104], [4.168, 3.66, 0.087], [8.955, 7.482, 7.64], [7.252, 4.684, 5.653], [5.951, 8.342, 3.402], [10.583, 3.987, 1.713], [2.675, 9.963, 8.361], [3.038, 4.855, 4.741], [10.746, 5.393, 8.725], [6.106, 6.97, 7.481], [1.202, 2.366, 4.874]]}}, "run_times": ["melt and quench on the learned potential PET-MAD-S 1.6 (with VASP's single points, to correct its pressure), 6 runs (102 atoms): 6,879 to 8,539 s each on 4 vCPUs (AMD EPYC).", "r²SCAN+rVV10 relaxation in VASP, 6 runs (102 atoms): 316 to 727 s each on 16 vCPUs (AMD EPYC, Intel Xeon).", "r²SCAN response to a field in VASP, 4 runs (102 atoms): 2,074 to 3,772 s each on 16 vCPUs (AMD EPYC).", "r²SCAN+rVV10 force constants in VASP, 4 runs (102 atoms): 959 to 1,322 s each on 16 vCPUs (AMD EPYC).", "r²SCAN+rVV10 elastic constants in VASP, 6 runs (102 atoms): 945 to 2,403 s each on 16 vCPUs (AMD EPYC, Intel Xeon).", "HSE06 levels in VASP, 4 runs (102 atoms): 186 to 326 s each on 16 vCPUs (AMD EPYC, Intel Xeon).", "r²SCAN optical spectrum in VASP, 4 runs (102 atoms): 582 to 2,141 s each on 16 vCPUs (AMD EPYC, Intel Xeon).", "r²SCAN response to a field in VASP (again, by damped steps, as the Born charges had missed their sum rule) (102 atoms): 3,653 s on 16 vCPUs (Intel Xeon)."]}